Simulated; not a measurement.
{"formula": "Re2O3(PO4)2", "space_group": "Pnma", "property": "band gap", "method": {"name": "HSE06, without phonons or spin–orbit coupling, but for the values that name the coupling", "program": "dft", "known_error": "We have no test on such magnets, and in our tests on 44 magnetic insulators of 3d metals HSE06 missed the measured gap by 0.7 eV on average."}, "notes": ["The least direct gap is taken within one spin.", "HSE06's band edges were sought on its k-mesh, at points where the ground state's bands lie at or near their edges, and where its own levels pointed to a narrower gap. So a place that symmetry doesn't fix is usually taken from those bands, and is only rough.", "That is with the moments along c, and is only an estimate, since a magnet's band edges may be other states in the two methods.", "An atomic sphere holds only a third to three quarters of a 4d or 5d ion's spin.", "Coordinates of k are in the reciprocal axes of the conventional cell.", "The remaining notes are on the crystal's structure and ground state.", "r²SCAN can choose the wrong magnetic order, or give one to a crystal that really has none."], "caution": "The crystal's structure or ground state is in some doubt; see the notes after the results.", "structure": {"cell": {"a": 15.472, "b": 6.327, "c": 7.891}, "sites": [["Re", "4c", 0.0317, 0.25, 0.2428], ["Re", "4c", 0.2142, 0.25, 0.9529], ["P", "4c", 0.2389, 0.25, 0.3796], ["P", "4c", 0.4325, 0.25, 0.8626], ["O", "4c", 0.1117, 0.25, 0.0703], ["O", "4c", 0.1401, 0.25, 0.3926], ["O", "4c", 0.1683, 0.25, 0.7612], ["O", "4c", 0.2677, 0.25, 0.1946], ["O", "4c", 0.334, 0.25, 0.871], ["O", "4c", 0.4452, 0.25, 0.384], ["O", "4c", 0.468, 0.25, 0.0423], ["O", "8d", 0.0359, 0.5597, 0.2618], ["O", "8d", 0.2233, 0.5588, 0.9746]], "relaxed_in": "r²SCAN", "starting_structure": "a calculated one from the Materials Project"}, "values": {"band_gap_eV": 1.96, "gap_type": "between opposite spins", "valence_top_at": "Γ", "conduction_bottom_at": "near k = (0, 0.29, 0)", "least_direct_gap_eV": 2.04, "least_direct_gap_at": "Γ", "band_gap_with_spin_orbit_eV": 1.92, "sizes_of_the_largest_moments_within_atomic_spheres_μB": {"Re": 0.26}}, "ground_state": {"method": "r²SCAN", "program": "dft", "energy_above_hull_meV_per_atom": 0, "band_gap_eV": 0.79, "band_gap_with_spin_orbit_eV": 0.75, "magnetic_order": "ferrimagnetic", "kind_of_order_is_decided_in_this_method": false}, "notes_on_the_results": {"notes": ["The valence top is in the spin of the positive moments, and the conduction bottom in the other.", "At their nearest, the two edges' k-points lie 0.28 Å⁻¹ apart.", "The gap with spin–orbit coupling is HSE06's, less the 0.04 eV that the coupling takes from the gap in r²SCAN on this structure.", "The remaining notes are on the crystal's structure and ground state.", "The magnetic order is undecided, since the lowest states are too close to rank with confidence."]}, "run_times": {"this_property": ["HSE06 single point with band energies (60 atoms, 8 k-points, bands at 7 k-points, spin-polarised): 88 s on 32 vCPUs (AMD EPYC)."]}}